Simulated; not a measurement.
{"step": "AlF2I* → AlFI* + F*", "face": "Ni₂Al₃(10-11)", "about": "Part of a network of reactions for the thermal atomic layer deposition of Ni2Al3 on itself. The slab was cut from the crystal at rev-vdW-DF2's lattice (a = 4.023, c = 4.895 Å), and is 8.5 Å thick, with its lowest 56% of atoms held and Al outermost. In rev-vdW-DF2 it had the lowest surface energy of 27 endings of 9 low-index faces that aren't polar, each in its smallest cell, at chemical potentials midway between those of the film's equilibria with its two neighbouring solids. In rev-vdW-DF2's tests of this slab with Cl, CO and an adatom, a finer k-mesh than the energies' moved an energy of adsorption by up to 0.01 eV (0.9%), a wider cell (where the site was the same) by 0.01 eV (0.9%), and more held layers by 0.04 eV (2.9%), where the percentages are of those energies' mean size.", "method": "Plane-wave PAW DFT in our DFT code. rev-vdW-DF2 made the structures and vibrations, from starts that learned potentials proposed, and r²SCAN+rVV10, optB88-vdW and RPBE are single points on those structures. optB88-vdW is close kin to rev-vdW-DF2, so their agreement shows little, and RPBE has no dispersion, so it binds large fragments too weakly. A star marks what is adsorbed. Each fragment is alone in its cell on a clean face, where a film that grows is crowded and rough. Energies are electronic, with no zero-point energy unless they say so. The slab is Al60Ni30, with its lowest 50 atoms held, in a cell of 1.21 nm² by 27.5 Å, with a dipole correction. Its k-mesh is 2×2 shifted for structures and 3×3 for energies, which are extrapolated from a Gaussian smearing of 0.2 eV. Each energy had a search for lower electronic states. rev-vdW-DF2's also tested for a magnet, and the other methods have spin only where it found one. Wavenumbers are with the slab held still, so by the reduced mass the stretch of a bond to one of its atoms is too low, by up to about half where that atom is much the lighter. Reactants and products are each at their lowest found, and apart, from runs that aren't among those timed here. Free molecules and solids were relaxed in rev-vdW-DF2 too, in cells and meshes of their own, and each method has one cutoff for them and the slab. Atoms count as bonded within 1.22 times the sum of their covalent radii plus 0.1 Å, and hollows of different stacking aren't told apart.", "search": "The learned potential PET-MAD began 18 scans and 40 guesses with the bonds half made, and refined the lowest, which it also tried at 24 other places. Another learned potential climbed from 32 copies of the lowest tops. DFT tried 5 of the lowest paths, and a lower one may exist. Moves between sites and conformers are taken to be faster than the step. One calculator jumped between all these structures, which is the likely cause of any warning on its trajectory's energy.", "known_errors": ["Against 15 barriers of small molecules on Ru, Rh, Ir and NiAl, derived from measurements (three are those of functionals that match molecular beams, one of them RPBE), the mean absolute error was 0.41 eV (46% of the mean size) in rev-vdW-DF2, 0.50 (55%) in r²SCAN+rVV10, 0.35 (39%) in optB88-vdW and 0.16 (18%) in RPBE. On average rev-vdW-DF2 put the 7 from the gas 0.56 eV (77%) too low, the 5 splittings on the surface 0.29 eV (31%) too low and the 3 recombinations 0.28 eV (22%) too high. In rev-vdW-DF2, 29 differences between them of over 0.2 eV (0.87 on average) were 58% off, and 86% had the right sign. So rev-vdW-DF2 missed our pass mark (0.2 eV and 25%, with differences under 50% off and 85% right in sign). RPBE met it. Trends between faces are barely tested. No measured case had a halogen, a precursor or a large ligand, or was on Mo or a silicide.", "In all 26 whole reactions that were checked against tabulated enthalpies (of metal halides, carbonyls and RuO₄), all four methods put the way from the gaseous precursor to the film too far uphill, by a mean 1.6 to 1.9 eV a molecule (47% to 57% of the mean size). Their spread doesn't show this error, and how it's shared among the steps is unknown.", "A random 162 steps were searched again on PET-MAD alone, about three times as hard and from another seed. In rev-vdW-DF2 its top was over 0.1 eV lower (about 14% of a typical barrier) in 24, and that much higher in 11. Only 10 of the lower ones were converged saddles that lead to the products, and those were at most 0.5 eV lower.", "As a test of the program alone, VASP made r²SCAN+rVV10 single points on the same structures for 1099 steps of smaller fragments without spin. Its barriers differed from our DFT code's by a mean 0.004 eV (0.6% of their mean size), and by at most 0.03."], "outcome": "The top is a saddle that was converged on DFT's forces, with a negative curvature along its mode. DFT relaxations from its two sides gave the structures before and after it. Those could stop at 0.05 eV/Å, so either may be a shelf and no true minimum.", "top_above_the_reactants_eV": {"rev-vdW-DF2": 0.63, "r²SCAN+rVV10": 0.76, "optB88-vdW": 0.64, "RPBE": 0.56, "range": "0.20 eV, 31% of their mean size (0.13 eV without RPBE)"}, "top_above_the_free_molecule_eV": {"rev-vdW-DF2": -2.07, "r²SCAN+rVV10": -2.12, "optB88-vdW": -2.16, "RPBE": -1.47, "range": "0.69 eV, 35% of their mean size (0.09 eV without RPBE)", "signs": "agree"}, "reaction_energy_eV": {"rev-vdW-DF2": 0.32, "r²SCAN+rVV10": 0.46, "optB88-vdW": 0.32, "RPBE": 0.21, "range": "0.25 eV, 76% of their mean size (0.14 eV without RPBE)", "signs": "agree"}, "rates": {"about": "By transition-state theory, at kT/h over the highest in free energy of the top and the two sides, with no tunnelling, diffusion or count of equivalent paths. Where two fragments meet, a constant is per site, and is to be multiplied by both coverages. The adsorbate's atoms vibrate harmonically on a rigid slab, with imaginary modes and those under 50 cm⁻¹ raised to that, which understates the entropy of what is loosely bound.", "°C": [200, 300, 400], "forward": {"rev-vdW-DF2_zero_point_change_to_the_top_eV": -0.02, "rev-vdW-DF2_prefactor_over_the_top_at_300_°C_per_s": "1.4e+13", "log10_rate_constant_per_s": {"rev-vdW-DF2": [6.6, 7.8, 8.6], "r²SCAN+rVV10": [5.2, 6.6, 7.6], "optB88-vdW": [6.6, 7.7, 8.6], "RPBE": [7.4, 8.5, 9.2], "range": [2.2, 1.9, 1.6], "range_without_RPBE": [1.4, 1.2, 1.0]}}, "backward": {"rev-vdW-DF2_zero_point_change_to_the_top_eV": 0.0, "rev-vdW-DF2_prefactor_over_the_top_at_300_°C_per_s": "5.0e+12", "log10_rate_constant_per_s": {"rev-vdW-DF2": [9.4, 9.9, 10.4], "r²SCAN+rVV10": [9.5, 10.1, 10.5], "optB88-vdW": [9.4, 10.0, 10.4], "RPBE": [9.1, 9.7, 10.2], "range": [0.4, 0.4, 0.3], "range_without_RPBE": [0.1, 0.2, 0.1]}}, "from_the_gas": {"about": "Of an ideal gas that is trapped at every collision, and then either leaves or takes this step, on 15 sites a nm².", "collisions_per_site_and_s_at_10_Pa": [5800.0, 5300.0, 4900.0], "log10_chance_per_collision": {"rev-vdW-DF2": [0.0, 0.0, 0.0], "r²SCAN+rVV10": [0.0, 0.0, 0.0], "optB88-vdW": [0.0, 0.0, 0.0], "RPBE": [0.0, 0.0, 0.0], "range": [0.0, 0.0, 0.0], "range_without_RPBE": [0.0, 0.0, 0.0]}}}, "in_rev-vdW-DF2": {"apart": {"AlF2I*": "Al to 2 Al; F to 1 Al; I to 1 Al", "AlFI*": "Al to 2 Al; I to 1 Al", "F*": "F to 2 Al"}, "along_the_path": {"before": {"eV_against_the_top_on_the_structures_mesh": -0.62, "parting_Al1–F2_Å": 1.85, "bonded": "Al to 2 Al; F to 1 Al; I to 1 Al"}, "top": {"eV_against_the_top_on_the_structures_mesh": 0.0, "parting_Al1–F2_Å": 3.41, "bonded": "Al to 1 Al; F to 1 Al; I to 1 Al"}, "after": {"eV_against_the_top_on_the_structures_mesh": -0.07, "parting_Al1–F2_Å": 4.12, "bonded": "Al to 2 Al; F to 1 Al; I to 1 Al"}}, "at_the_top": {"bonds_to_the_slab_Å": {"Al1–Al(s)": [2.51], "F2–Al(s)": [1.7], "I4–Al(s)": [2.81]}, "own_bonds_Å": {"Al1–F3": 1.67, "Al1–I4": 2.71}, "bader_charge_e": -1.56, "bader_charges_e": {"Al1": 0.97, "F2": -0.91, "F3": -0.88, "I4": -0.73}, "work_function_eV": {"clean": 3.87, "with_it": 4.69}, "largest_move_of_a_slab_atom_Å": 0.41, "wavenumbers_cm-1": "44i 27 42 78 92 101 109 110 166 266 540 796", "structure_Å": "Al1 0.00 0.00 2.44; F2 1.17 -3.16 1.94; F3 0.62 0.60 3.87; I4 -2.50 -0.93 2.89; Al(s) 0.47 -0.46 0.02; Al(s) 1.03 -3.38 0.26; Al(s) -2.43 -1.42 0.13"}}, "notes": ["No barrier was sought between the gas and its adsorbed state."], "run_times": ["a search for a fragment's poses with the learned potential PET-MAD (94 atoms): 554 s on 16 vCPUs (AMD EPYC).", "a search for a step's saddles with the learned potential PET-MAD (94 atoms): 1,280 s on 16 vCPUs (AMD EPYC).", "rev-vdW-DF2 search for a saddle and its ends in our DFT code, with the learned potential PET-MAD choosing the steps, 2 runs (94 atoms): 497 to 966 s each on 16 vCPUs (AMD EPYC).", "rev-vdW-DF2 relaxation of a slab in our DFT code (90 atoms): 31 s on 16 vCPUs (AMD EPYC).", "rev-vdW-DF2 single point on a slab in our DFT code, with a search for lower electronic states, 3 runs (90 to 94 atoms): 22 to 587 s each on 16 vCPUs (AMD EPYC, Intel Xeon).", "r²SCAN+rVV10 single point on a slab in our DFT code, with a search for lower electronic states, 2 runs (90 to 94 atoms): 165 to 209 s each on 16 vCPUs (AMD EPYC, Intel Xeon).", "optB88-vdW single point on a slab in our DFT code, with a search for lower electronic states, 2 runs (90 to 94 atoms): 123 to 200 s each on 16 vCPUs (Intel Xeon).", "RPBE single point on a slab in our DFT code, with a search for lower electronic states, 2 runs (90 to 94 atoms): 141 to 205 s each on 16 vCPUs (Intel Xeon).", "searches for saddles and their ends with a learned potential, and not DFT (94 atoms): 6 s on one shared H100.", "rev-vdW-DF2 force constants of an adsorbate by finite differences in our DFT code (94 atoms): 736 s on 16 vCPUs (Intel Xeon)."]}